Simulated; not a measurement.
{"formula": "C4H16CoN11O3", "space_group": "C2/c", "property": "spin–orbit splittings at the band edges", "method": {"name": "r²SCAN with spin–orbit coupling", "program": "dft", "known_error": "In our tests on 11 semiconductors with no atom heavier than tellurium, r²SCAN's split-off energies were typically 5% under the measured ones (in Carrier and Wei, arXiv:cond-mat/0403409), while its gaps are usually too narrow, and its spin splittings have had only one test against measurement (Sakano et al., arXiv:1205.3005)."}, "notes": ["The bands, and so the gap, were made self-consistent with spin–orbit coupling, with no atom moved.", "The crystal has an inversion, which with time reversal keeps every level twofold, so no band's spins are split.", "Coordinates of k are in the reciprocal axes of the conventional cell.", "The remaining notes are on the crystal's structure and ground state.", "r²SCAN makes azides too stable beside N₂. So an azide can seem stable though the real one would release energy by giving off N₂.", "In a crystal of molecules, the gap in r²SCAN+rVV10 was typically 35 to 45% narrower than by G₀W₀ in our tests."], "structure": {"cell": {"a": 13.459, "b": 9.372, "c": 9.232, "beta": 100.02}, "sites": [["Co", "4e", 0, 0.1986, 0.25], ["C", "8f", 0.1614, 0.1319, 0.1043], ["C", "8f", 0.1847, 0.2778, 0.1714], ["O", "4e", 0, 0.8018, 0.25], ["O", "8f", 0.0538, 0.3986, 0.8528], ["N", "4e", 0, 0.669, 0.25], ["N", "8f", 0.078, 0.1877, 0.4485], ["N", "8f", 0.0869, 0.3428, 0.1857], ["N", "8f", 0.0944, 0.0587, 0.1919], ["N", "8f", 0.1262, 0.2889, 0.4994], ["N", "8f", 0.1742, 0.3832, 0.5533], ["H", "8f", 0.0543, 0.3792, 0.0842], ["H", "8f", 0.0619, 0.0283, 0.6361], ["H", "8f", 0.0954, 0.4307, 0.2527], ["H", "8f", 0.1193, 0.1434, -0.0075], ["H", "8f", 0.1358, 0.0222, 0.2876], ["H", "8f", 0.2241, 0.3445, 0.1029], ["H", "8f", 0.2299, 0.07, 0.1018], ["H", "8f", 0.2304, 0.2685, 0.2806]], "relaxed_in": "r²SCAN+rVV10", "starting_structure": "a measured one from the Crystallography Open Database"}, "values": {"r²SCAN_gap_without_the_coupling_eV": 2.28, "r²SCAN_gap_with_the_coupling_eV": 2.28, "valence_top_at": "near k = (0.5, 0, −0.5)", "conduction_bottom_at": "zone-boundary point k = (1, 0, 0)", "valence_spin_splitting_meV": 0, "valence_spin_splitting_coefficient_α_eV_Å": 0, "conduction_spin_splitting_meV": 0, "conduction_spin_splitting_coefficient_α_eV_Å": 0}, "ground_state": {"method": "r²SCAN+rVV10", "program": "dft", "energy_above_hull_meV_per_atom": 275, "magnetic_order": "none"}, "notes_on_the_results": {"notes": ["Without the coupling, neither edge is a threefold level that lies clear of the other bands, so no split-off energy is given."]}, "run_times": {"this_property": ["r²SCAN single point, 2 runs (70 atoms): 10 s (18 k-points) and 27 s (75 k-points) on 16 vCPUs (Intel Xeon).", "r²SCAN single point with band energies, 2 runs (70 atoms, 18 k-points): 19 s (bands at 32 k-points) and 25 s (bands at 59 k-points) on 16 vCPUs (Intel Xeon).", "r²SCAN+SOC single point with band energies (70 atoms, 18 k-points, with a search for the band edges over many further k-points): 20 s on 16 vCPUs (AMD EPYC).", "Together these used 27 vCPU-minutes."]}}